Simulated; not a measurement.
{"formula": "C14H10MnN6Ni", "space_group": "C2/m", "property": "effective masses", "method": {"name": "r²SCAN+rVV10 without spin–orbit coupling or phonons, as the bare bands' conductivity masses, averaged over each edge's carriers at 300 K", "program": "The DFT code and BoltzTraP2 26.3.1", "known_error": "We have no test on magnets or on bands as narrow as its holes', whose masses depend strongly on the functional, and whose real carriers often hop as small polarons."}, "notes": ["The layers lie in the bc plane.", "A carrier's mass is the harmonic mean over directions.", "The distance to the next band is the least at one k-point, among the states within 0.1 eV of the edge.", "The moments are held in their order, which a real crystal may have lost at 300 K. Another order, even of nearly the same energy, can halve or double a heavy mass.", "Values are capped at 50 mₑ. A heavier mass is only rough, and the interpolation's noise can make it far too light.", "The remaining notes are on the crystal's structure and ground state.", "Without a U, the gap in r²SCAN+rVV10 of a compound with moments on an open d shell can be several times too narrow.", "r²SCAN+rVV10 can choose the wrong magnetic order, or give one to a crystal that really has none."], "caution": "Some of these results are doubtful; see the notes after them.", "structure": {"cell": {"a": 15.488, "b": 7.238, "c": 6.935, "beta": 107.54}, "sites": [["Mn", "2a", 0, 0, 0], ["Ni", "2d", 0, 0.5, 0.5], ["C", "4i", 0.1553, 0, 0.7805], ["C", "4i", 0.2077, 0, 0.1279], ["C", "4i", 0.2427, 0, 0.7666], ["C", "4i", 0.2969, 0, 0.127], ["C", "4i", 0.3153, 0, 0.9433], ["C", "8j", 0.0277, 0.322, 0.341], ["N", "4i", 0.1379, 0, 0.9584], ["N", "8j", 0.0424, 0.21, 0.235], ["H", "4i", 0.097, 0, 0.6461], ["H", "4i", 0.1902, 0, 0.2679], ["H", "4i", 0.2539, 0, 0.6197], ["H", "4i", 0.3512, 0, 0.2694], ["H", "4i", 0.3844, 0, 0.9376]], "relaxed_in": "r²SCAN+rVV10", "starting_structure": "a measured one from the Crystallography Open Database"}, "values": {"electron_mass_mₑ": 2.7, "electron_masses_by_direction_mₑ": {"along b": 1.9, "at 7° from c": 2.1, "at 7° from the normal to the bc plane": 9.4}, "electron_mass_within_layers_mₑ": 2.0, "electron_density_of_states_mass_mₑ": 5.0, "effective_density_of_conduction_states_at_300_K_per_cm3": 2.8e+20, "distance_to_the_next_conduction_band_of_its_spin_eV": 0.01, "hole_mass_mₑ": "over 50", "hole_masses_by_direction_mₑ": {"at 24° from [101]": "over 50", "along b": "over 50", "at 19° from [10−1]": "over 50"}, "hole_mass_within_layers_mₑ": "over 50", "hole_density_of_states_mass_mₑ": 15, "effective_density_of_valence_states_at_300_K_per_cm3": 1.4e+21, "distance_to_the_next_valence_band_of_its_spin_eV": 0.29}, "ground_state": {"method": "r²SCAN+rVV10", "program": "dft", "energy_above_hull_meV_per_atom": 228, "magnetic_order": "antiferromagnetic"}, "notes_on_the_results": {"notes": ["Holes: 55 mₑ at 24° from [101], 240 along b and 1300 at 19° from [10−1], with a harmonic mean of 130. Within the layers the mass runs from 170 mₑ along c to 240 along b, with a harmonic mean of 200. Their density-of-states mass, with all bands and valleys, is 14.9 mₑ. At the edge's own wavevector, the next band of its spin lies 0.37 eV lower. Among the states within 0.1 eV of the edge, that vertical distance falls to about 0.29 eV.", "The gap of these bands, 1.87 eV, is well under HSE06's, 3.49, but HSE06 can overstate the gaps of such compounds, so either may be the nearer.", "The magnetic cell is twice as large as the crystal's primitive cell. That folds the bands, so the next band can be the same one, brought from another wavevector.", "The remaining notes are on the crystal's structure and ground state.", "Its volume ends 7% smaller than in the measured structure from which it began. The calculation leaves out thermal and zero-point expansion."]}, "run_times": {"this_property": ["r²SCAN+rVV10 single point with band energies, 6 runs (64 atoms, 60 k-points, spin-polarised): from 65 s (bands at 23 k-points) to 4.3 min (bands at 320 k-points) on 16 vCPUs (AMD EPYC), summing to 16 min.", "BoltzTraP2, band interpolation and Boltzmann transport (64 atoms, 12 bands, 493 irreducible k-points): 13 s on 4 vCPUs (AMD EPYC).", "Together these used 4.2 vCPU-hours."]}}